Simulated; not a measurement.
{"formula": "Co12Zn2P7", "space_group": "P-6", "property": "magnetocrystalline anisotropy and orbital moments", "method": {"name": "r²SCAN with spin–orbit coupling, in the projected form, by second variation, summed by tetrahedra, without the spins' canting", "program": "dft", "known_error": "On 20 ferromagnetic metals in our tests, given their measured structures and orders, it had the measured easy direction for 16 and the anisotropy constant within a factor of two for 10, but another order can reverse its sign. r²SCAN has no unique form for spins that can tilt. On 60 random magnets with small cells, in the DFT code but with smearing, older PAW data and coarser k-meshes, the spin–orbit part in its multicollinear form, which we trust less, differed from the projected form's by a median of 21%, and had the other sign for 6."}, "notes": ["The anisotropy is for 0 K, and includes the dipolar energy. We haven't tested the orbital moments against measurements.", "An element's sites are numbered as they come in the structure.", "The remaining notes are on the crystal's structure and ground state.", "r²SCAN puts the magnetic metals Cr, Fe and Co too low in energy beside many of their compounds, so one that has been made can seem unstable, most of all where that element is among its competing phases.", "r²SCAN can give a metal moments that are too large, or that the real one lacks, and can choose the wrong order."], "caution": "The crystal's structure or ground state is in some doubt; see the notes after the results.", "structure": {"cell": {"a": 8.967, "c": 3.339}, "sites": [["Co", "3j", 0.1164, 0.4105, 0], ["Co", "3j", 0.3951, 0.2097, 0], ["Co", "3k", 0.044, 0.782, 0.5], ["Co", "3k", 0.5345, 0.0914, 0.5], ["Zn", "1a", 0, 0, 0], ["Zn", "1d", "1/3", "2/3", 0.5], ["P", "1e", "2/3", "1/3", 0], ["P", "3j", 0.0708, 0.6272, 0], ["P", "3k", 0.2619, 0.0369, 0.5]], "relaxed_in": "r²SCAN", "starting_structure": "a guess, made by putting other elements into another crystal's structure, and relaxing or resizing it with learned potentials"}, "values": {"anisotropy_constant_MJ_per_m3": -0.18, "anisotropy_energy_meV_per_magnetic_atom": -0.086, "easy_plane_at_right_angles_to": "c", "direction_is_clear_of_the_k_point_error": true, "spin_magnetisation_T": 0.12, "orbital_moments_μB": {"spins along c": {"Co1": -0.003, "Co3": 0.001, "Co4": 0.022}, "spins along a": {"Co1": 0.0, "Co3": 0.003, "Co4": 0.022}}}, "ground_state": {"method": "r²SCAN", "program": "dft", "energy_above_hull_meV_per_atom": 42, "magnetic_order": "ferromagnetic", "kind_of_order_is_decided_in_this_method": false}, "notes_on_the_results": {"notes": ["Spin–orbit coupling is added to the collinear state by second variation. In r²SCAN the spin moments within atomic spheres are Co1 0.11, Co2 0.13, Co3 0.14, Co4 0.62 μB.", "The spins lie in the plane at right angles to c. Along c they cost 0.086 meV per magnetic atom more, so K = −0.178 MJ/m³, to within about 0.016 from the k-points and how they are summed.", "In meV per magnetic atom, the energy along a less that along c is made of −0.072 from spin–orbit coupling in second variation with smearing, −0.015 from removing the smearing and +0.001 from the dipolar fields between the atoms (without a sample's shape). Half the change in each element's spin–orbit energy is Co −0.065, Zn −0.004, P +0.002. That splits what two elements cause together equally between them, and would add up to the first part if second order were exact.", "Orbital moments are means over a site's atoms, projected on orthogonalised (Löwdin) atomic orbitals, in second variation, and positive where parallel to the atom's spin.", "The anisotropy field 2|K|/M would be 3.68 T, but no field, magnetic hardness or energy product is given as a value where μ₀M is under 0.2 T.", "The dipolar part is summed over the spin density of the run without spin–orbit coupling. It leaves out each atom's field on itself, taking an atom to be all the points that lie nearest to it.", "In its projected form, r²SCAN sees the spin density only along the direction that is being tested, so a tilt of the spins away from that direction has no exchange field. Symmetry lets the spins cant when they lie along some of these directions. The projected form leaves out the energy of that canting, which can exceed the whole anisotropy, and reverse its sign.", "The finest k-mesh has 2,200 points. The directions' energies are summed on it by tetrahedra, which have no smearing but converge more slowly with the k-mesh. The density, the spin and orbital moments and the elements' shares have a Gaussian smearing of 0.1 eV. The PAW data and the cutoff, of 561 eV, are the defaults of the DFT code.", "The remaining notes are on the crystal's structure and ground state.", "The magnetic order is undecided, since the lowest states are too close to rank with confidence."]}, "run_times": {"this_property": ["r²SCAN single point (21 atoms, 275 k-points, spin-polarised): 46 s on 8 vCPUs (Intel Xeon).", "NumPy and SciPy, dipolar sum over the spin density: 9 s on 8 vCPUs (Intel Xeon).", "r²SCAN single point with force-theorem magnetic anisotropy, continued from the converged state (21 atoms, 275 k-points, 2,200-point k-mesh for the non-self-consistent bands, spin-polarised): 15 min on 8 vCPUs (Intel Xeon).", "Together these used 2.1 vCPU-hours."]}}